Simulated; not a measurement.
{"formula": "Ba2Gd(CO3)2F3", "space_group": "Pbcn", "property": "effective masses", "method": {"name": "r²SCAN without spin–orbit coupling or phonons, as the bare bands' conductivity masses, averaged over each edge's carriers at 300 K", "program": "The DFT code and BoltzTraP2 26.3.1"}, "notes": ["A carrier's mass is the harmonic mean over directions.", "The distance to the next band is the least at one k-point, among the states within 0.1 eV of the edge.", "A density-of-states mass is that of one band with both spins which would hold as many carriers.", "Spin–orbit coupling on its heavy atoms can change the masses markedly.", "The moments are held in their order, which a real crystal may have lost at 300 K. Another order, even of nearly the same energy, can halve or double a heavy mass.", "Values are capped at 50 mₑ. A heavier mass is only rough, and the interpolation's noise can make it far too light.", "Coordinates of k are in the reciprocal axes of the conventional cell.", "The remaining notes are on the crystal's structure and ground state.", "The gap in r²SCAN is typically 20 to 30% too narrow, by our tests.", "r²SCAN can choose the wrong magnetic order, or give one to a crystal that really has none."], "caution": "Some of these results are doubtful; see the notes after them.", "values": {"electron_mass_mₑ": "over 50", "electron_masses_by_direction_mₑ": {"along a": "over 50", "along b": "over 50", "along c": "over 50"}, "electron_density_of_states_mass_mₑ": 41, "effective_density_of_conduction_states_at_300_K_per_cm3": 6.5e+21, "conduction_bottom_at": "zone-boundary point k = (0, 0.5, 0)", "distance_to_the_next_conduction_band_of_its_spin_eV": 0.0, "distance_to_the_conduction_bottom_of_the_other_spin_eV": 1.19, "hole_mass_mₑ": 22, "hole_masses_by_direction_mₑ": {"along a": 9.8, "along c": 32, "along b": "over 50"}, "hole_density_of_states_mass_mₑ": 16, "effective_density_of_valence_states_at_300_K_per_cm3": 1.7e+21, "valence_top_at": "near k = (0.42, 0, 0)", "distance_to_the_next_valence_band_of_its_spin_eV": 0.0, "distance_to_the_valence_top_of_the_other_spin_eV": 0.07}, "structure": {"cell": {"a": 9.521, "b": 6.97, "c": 11.871}, "sites": [["Ba", "8d", 0.1201, 0.2393, 0.0712], ["Gd", "4c", 0, 0.7734, 0.25], ["C", "8d", 0.1944, 0.4791, 0.3219], ["O", "8d", 0.0888, 0.4803, 0.8861], ["O", "8d", 0.1897, 0.4585, 0.7191], ["O", "8d", 0.2025, 0.1181, 0.8583], ["F", "4c", 0, 0.1059, 0.25], ["F", "8d", 0.0956, 0.1493, 0.5756]], "relaxed_in": "r²SCAN", "starting_structure": "a measured one from the Crystallography Open Database"}, "ground_state": {"method": "r²SCAN", "program": "dft", "energy_above_hull_meV_per_atom": 0, "magnetic_order": "ferromagnetic", "kind_of_order_is_decided_in_this_method": false}, "notes_on_the_results": {"notes": ["Electrons, whose edge lies at the zone-boundary point k = (0, 0.5, 0): 230 mₑ along a, 970 along b and 1400 along c, with a harmonic mean of 490. Their density-of-states mass, that of one band with both spins which would hold as many carriers as all their valleys do, is 40.6 mₑ. Two bands of one spin meet at the edge, to within 5 meV. The other spin's edge lies about 1.19 eV higher.", "Holes, whose edge lies at a point near k = (0.42, 0, 0): 9.76 mₑ along a, 32.5 along c and 230 along b, with a harmonic mean of 21.8. Their density-of-states mass, that of one band with both spins which would hold as many carriers as all their valleys do, is 16.3 mₑ. At the edge's own wavevector, the next band of its spin lies 0.02 eV lower. Among the states within 0.1 eV of the edge, that vertical distance falls to zero. The other spin's edge lies about 0.07 eV lower.", "HSE06 puts the conduction bottom in the other spin, so the electrons' masses may differ from these.", "The conduction bottom is probably gadolinium's empty 4f level, as it chiefly was in 161 of the 162 similar crystals with such heavy electrons whose edges we analysed. The electrons' masses then depend strongly on where that level falls, and in one repeat a second code's was nearly three times as heavy.", "A check of the slopes at some points suggests that the interpolation makes the electrons about 14% too heavy.", "The remaining notes are on the crystal's structure and ground state.", "The magnetic order is undecided, since the lowest states are too close to rank with confidence."], "on_the_method": {"known_error": "We have no test on magnets or on bands as narrow as its electrons' and holes', whose masses depend strongly on the functional, and whose real carriers often hop as small polarons."}}, "run_times": {"this_property": ["r²SCAN single point with band energies, 8 runs (56 atoms, 48 k-points, spin-polarised): from 39 s (bands at 2 k-points) to 4.9 min (bands at 160 k-points) on 16 vCPUs (AMD EPYC), summing to 24 min.", "BoltzTraP2, band interpolation and Boltzmann transport (56 atoms, 44 bands, 117 irreducible k-points): 11 s on 4 vCPUs (Intel Xeon).", "Together these used 6.3 vCPU-hours."]}}